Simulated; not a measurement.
{"material": "amorphous Si₂₃As₁₇Te₆₀", "family": "selector and phase-change alloys", "design": {"base": "Te", "second": "Si", "second_percent": 23, "third": "As", "third_percent": 17, "fourth": null, "fourth_percent": 0}, "nominal_atomic_percent": {"As": 17.0, "Si": 23.0, "Te": 60.0}, "method": "One cell of this glass, which learned potentials quenched from the melt and DFT then relaxed. One cell's values scatter about the glass's. The melts were cooled under a load, which was chosen to bring six trial glasses near their measured densities. So fast a quench leaves more disorder than a real glass has, and the composition may really crystallise or unmix. VASP then calculated the cells in r²SCAN+rVV10 at one k-point, without spin. A cell counts as relaxed if no force is over 0.15 eV/Å. A learned potential proposes how the ions follow a strain or a field, and directions in which it slides are pinned. That can leave one cell's modulus a fifth too high. The moduli are Voigt's averages, an upper bound. Neighbours are counted within 0.4 Å of the sum of their covalent radii but not across four-membered rings, and their means are over the atoms. The mean bond length averages each kind of bond's median. The formation energy is from the elements' crystals and molecules, whose runs had their own cutoff and k-meshes, with no correction. The electrons' responses are plain r²SCAN's. The spectrum is of independent electrons on a finer mesh, with the empty bands raised by HSE06's shift. Tauc's line is fitted where α is 100,000 to 400,000 per cm. The index is at 1550 nm, from that spectrum alone. The index leaves out the defects' absorption, below the Tauc gap or under 0.25 eV in r²SCAN. A nearly gapless cell's index can be a fifth from the others'.", "check_against_measurements": {"summary": "Against measurements on chalcogenide films and glasses, this method's mean error, and its root-mean-square error in a change, were: density 3% low and 4% (32 cases, and 1 with no value); Young's modulus 14% low and 20% (32 cases); index 7% high and 11% (18 cases); dielectric constant κ 4% high and 24% (8 cases, and 2 with no value); Tauc gap 22% low and 29% (27 cases). Over amorphous materials of all sorts, they were 1% high and 2% for 50 bond lengths, and 1% high and 13% for 53 coordination numbers. Between like materials the Tauc gap did no better than predicting no change. There were too few cases to judge dielectric constant κ. No formation energy or thermal conductivity was compared.", "properties": {"density": {"bar": "met", "least_change_taken_as_resolved": "10%"}, "Young's modulus": {"bar": "missed, with an error in a change of 20%, against a bar of 13% and 44% for predicting no change", "least_change_taken_as_resolved": "22%"}, "refractive index": {"bar": "missed, with an error in a change of 11%, against a bar of 3.5% and 22% for predicting no change", "least_change_taken_as_resolved": "13%"}, "mean bond length": {"bar": "missed, with an error in a change of 2.7% among films, against a bar of 2% and 22% for predicting no change", "least_change_taken_as_resolved": "4%"}, "mean coordination number": {"bar": "missed, with an error in a change of 13% (15% among films), against a bar of 10% and 69% for predicting no change", "least_change_taken_as_resolved": "17%"}}, "failed": {"Tauc gap, between like materials": "an error in a change of 29%, against a bar of 9% and 24% for predicting no change"}}, "atoms_in_the_cell": {"As": 16, "Si": 22, "Te": 58}, "density_g_per_cm3": 4.649, "youngs_modulus_gpa": 17.708, "mean_coordination": 2.708, "mean_bond_length_angstrom": 2.572, "formation_energy_ev_per_atom": 0.045, "refractive_index": 3.318, "tauc_gap_ev": 1.099, "bulk_modulus_gpa": 13.31, "shear_modulus_gpa": 6.927, "hse06_gap_between_levels_at_gamma_ev": 1.148, "failures": ["It gave no response to a field. The electrons didn't reach self-consistency."], "structure_from_the_learned_potential": {"cubic_cell_side_angstrom": 14.843, "positions_angstrom": {"As": [[12.885, 3.645, 11.951], [6.97, 6.504, 8.387], [5.194, 3.96, 7.89], [10.177, 10.917, 5.804], [10.119, 1.931, 11.589], [9.254, 12.902, 14.097], [7.389, 11.467, 0.334], [10.744, 9.693, 1.185], [1.34, 14.74, 2.458], [9.855, 3.053, 4.798], [11.321, 4.89, 13.351], [4.296, 4.065, 10.198], [11.869, 9.119, 6.192], [3.122, 0.446, 4.108], [12.27, 2.883, 5.057], [1.647, 9.695, 0.459]], "Si": [[5.799, 5.543, 11.313], [12.538, 5.134, 0.54], [7.538, 2.973, 1.708], [0.735, 10.855, 9.769], [12.034, 2.224, 7.355], [4.518, 11.942, 9.904], [3.136, 12.851, 11.565], [3.871, 5.85, 7.149], [5.925, 11.342, 13.292], [8.936, 9.837, 14.455], [14.372, 2.53, 13.436], [5.731, 7.67, 14.5], [9.762, 2.948, 2.421], [14.755, 9.527, 3.819], [11.998, 9.402, 8.638], [8.888, 7.93, 8.113], [4.228, 0.675, 9.262], [4.103, 1.659, 2.26], [9.234, 0.902, 5.593], [3.284, 9.639, 2.197], [13.527, 7.26, 0.881], [10.057, 2.886, 13.806]], "Te": [[2.701, 6.742, 9.261], [1.025, 1.99, 4.049], [12.392, 5.977, 6.933], [4.523, 13.432, 13.57], [12.858, 0.441, 4.094], [11.127, 12.248, 1.034], [1.163, 7.094, 0.463], [10.609, 5.337, 2.182], [11.441, 11.82, 9.054], [8.171, 5.061, 10.805], [7.682, 3.658, 14.118], [13.982, 10.757, 5.889], [5.217, 7.988, 2.126], [2.441, 1.109, 0.411], [5.469, 7.791, 10.162], [1.524, 3.252, 12.024], [14.059, 12.908, 9.387], [6.791, 0.654, 5.621], [14.016, 14.026, 6.65], [2.313, 8.996, 4.429], [11.443, 14.556, 11.959], [7.416, 12.651, 4.605], [4.328, 9.354, 13.268], [14.396, 1.648, 7.939], [14.455, 3.544, 0.927], [6.371, 0.73, 1.688], [10.876, 1.35, 0.811], [1.861, 5.217, 5.753], [8.503, 10.426, 7.805], [4.647, 5.551, 13.588], [5.51, 13.595, 8.266], [3.368, 2.133, 7.4], [0.467, 5.088, 8.202], [8.665, 10.023, 3.889], [2.883, 10.612, 8.446], [9.749, 6.866, 5.998], [4.81, 11.809, 4.843], [10.528, 7.825, 10.022], [8.19, 7.474, 14.029], [8.488, 14.778, 11.372], [11.325, 4.214, 8.711], [13.17, 7.578, 3.401], [9.878, 10.964, 12.398], [10.273, 14.11, 3.965], [14.748, 5.476, 11.659], [5.648, 1.89, 10.942], [6.812, 11.271, 10.923], [5.486, 7.461, 6.159], [1.248, 11.299, 12.196], [4.006, 12.07, 2.206], [12.423, 8.838, 14.106], [14.114, 0.073, 13.424], [2.071, 14.83, 10.463], [10.224, 0.587, 7.903], [3.981, 4.184, 2.468], [6.545, 4.56, 3.379], [14.235, 8.719, 9.604], [14.713, 11.059, 1.861]]}}, "structure_relaxed_by_dft": {"cubic_cell_side_angstrom": 14.877, "positions_angstrom": {"As": [[13.055, 3.651, 12.063], [7.02, 6.635, 8.369], [5.276, 4.032, 8.016], [10.28, 10.926, 5.767], [9.868, 2.115, 11.53], [9.586, 12.933, 13.75], [7.729, 11.758, 0.14], [10.96, 9.865, 1.112], [1.048, 0.056, 2.572], [9.655, 2.992, 4.812], [11.378, 4.902, 13.37], [4.34, 4.296, 10.302], [12.006, 9.152, 6.224], [3.061, 0.345, 3.969], [12.067, 2.94, 5.1], [1.643, 9.34, 0.364]], "Si": [[5.969, 5.676, 11.384], [12.351, 5.108, 0.652], [7.408, 2.899, 1.707], [0.82, 10.871, 9.874], [11.919, 2.215, 7.384], [4.585, 11.995, 9.918], [3.195, 12.923, 11.573], [3.871, 5.871, 7.249], [6.162, 11.52, 13.215], [9.121, 9.915, 14.423], [14.327, 2.576, 13.793], [5.852, 7.803, 14.591], [9.605, 2.929, 2.442], [14.804, 9.481, 3.748], [12.143, 9.477, 8.627], [8.974, 7.984, 8.023], [4.291, 0.702, 9.305], [4.038, 1.462, 2.026], [9.101, 0.81, 5.541], [3.293, 9.529, 2.101], [13.494, 7.149, 0.948], [9.984, 2.969, 13.787]], "Te": [[2.878, 6.587, 9.609], [1.171, 2.115, 4.129], [12.168, 5.863, 6.716], [4.678, 13.549, 13.511], [12.628, 0.434, 4.048], [11.423, 12.397, 0.737], [1.1, 6.766, 0.731], [10.39, 5.352, 2.237], [11.644, 11.898, 9.113], [8.299, 4.985, 10.913], [7.637, 3.823, 14.221], [14.016, 10.797, 5.754], [5.226, 7.888, 2.16], [2.302, 0.823, 0.261], [5.785, 7.955, 10.305], [1.747, 3.359, 13.158], [14.285, 12.94, 9.298], [6.669, 0.603, 5.529], [13.892, 14.085, 6.442], [2.325, 8.962, 4.376], [11.968, 0.389, 11.423], [7.381, 12.536, 4.658], [4.543, 9.565, 13.368], [14.307, 1.593, 7.823], [14.016, 3.345, 1.311], [6.344, 0.598, 1.49], [10.63, 1.339, 0.747], [1.794, 5.348, 6.021], [8.629, 10.479, 7.775], [4.728, 5.75, 13.606], [5.449, 13.661, 8.19], [3.437, 2.221, 7.485], [0.616, 5.011, 8.837], [8.74, 9.965, 3.88], [3.002, 10.431, 8.632], [9.669, 6.78, 5.871], [4.774, 11.703, 4.69], [10.642, 7.796, 9.914], [8.322, 7.534, 14.234], [7.938, 0.323, 11.564], [11.498, 4.252, 8.822], [13.088, 7.614, 3.427], [10.081, 10.807, 12.254], [10.125, 14.074, 3.853], [0.153, 5.413, 11.837], [5.571, 1.856, 11.25], [6.946, 11.44, 10.827], [5.453, 7.607, 6.344], [1.329, 11.375, 12.296], [4.101, 11.943, 2.011], [12.546, 8.757, 14.123], [13.714, 0.111, 13.564], [2.132, 0.041, 10.464], [10.07, 0.585, 7.876], [3.823, 3.976, 2.091], [6.218, 4.311, 3.406], [14.395, 8.731, 9.552], [14.86, 10.917, 1.707]]}}, "run_times": ["melt and quench on a learned NEP in LAMMPS, and an anneal on PET-MAD-S 1.6, 6 runs (96 to 104 atoms): 950 to 1,128 s each on 4 vCPUs (AMD EPYC).", "r²SCAN+rVV10 relaxation in VASP, 6 runs (96 to 104 atoms): 577 to 1,228 s each on 16 vCPUs (AMD EPYC, Intel Xeon).", "a step, with no result, 4 runs: 201 to 9,457 s each on 16 vCPUs (AMD EPYC).", "r²SCAN+rVV10 elastic constants in VASP, 6 runs (96 to 104 atoms): 815 to 1,441 s each on 16 vCPUs (AMD EPYC, Intel Xeon).", "HSE06 levels in VASP, 4 runs (96 to 104 atoms): 141 to 265 s each on 16 vCPUs (AMD EPYC, Intel Xeon).", "r²SCAN optical spectrum in VASP, 4 runs (96 to 104 atoms): 515 to 1,020 s each on 16 vCPUs (AMD EPYC, Intel Xeon)."]}